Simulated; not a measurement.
{"series": "Atoms on a site of Te, beside a vacancy on a site of Te in the same plane of atoms, in monolayer MoTe₂", "what_changes": "what is put in", "about": "These values are gathered from the members' own records, and the series may have further members that aren't given here. A pair of members is compared in the methods that have both. The methods disagree on it if two put it in opposite orders, each by more than any stated margin, and it's otherwise too close to tell if one is within that margin. Signs are counted likewise. A percentage is null where the mean size is within the margin. Agreement between methods doesn't show that they're right.", "quantities": [{"quantity": "the neutral defect's formation energy, with every element from its own phase, in eV", "methods_and_checks": ["Plane-wave DFT, of single defects or pairs in free-standing monolayers, in cells of 72 to 252 sites at Γ, with no spin–orbit coupling. Each charge's lowest shape and spin was searched for, and charged cells are corrected to a lone defect. HSE06, r²SCAN+rVV10 and rev-vdW-DF2 are relaxed on their own lattices. The screened hybrid, whose exact exchange follows the sheet's screening, is a single point on HSE06's structure. X_Y is X on a site of Y, v a vacancy, ad an adatom and i an interstitial. The levels missed their lab check, by about 15% of the gap against 12 that were measured on substrates, and ordered those no better than chance. HSE06's type of doping was right in 24 of 26 cases. No formation energy was checked against a measurement."], "members": [{"member": "v_Te–v_Te", "HSE06": 5.1, "r²SCAN+rVV10": 4.99, "rev-vdW-DF2": 4.64}, {"member": "H_Te–v_Te", "note": "At the charge 0, r²SCAN+rVV10 has another shape or spin than HSE06, and rev-vdW-DF2 starts from that.", "HSE06": 4.35, "r²SCAN+rVV10": 4.38, "rev-vdW-DF2": 4.16}, {"member": "C_Te–v_Te", "HSE06": 5.29, "r²SCAN+rVV10": 5.04, "rev-vdW-DF2": 4.7}, {"member": "N_Te–v_Te", "HSE06": 3.75, "r²SCAN+rVV10": 3.27, "rev-vdW-DF2": 2.99}, {"member": "O_Te–v_Te", "HSE06": 1.18, "r²SCAN+rVV10": 0.67, "rev-vdW-DF2": 0.38}, {"member": "F_Te–v_Te", "HSE06": 1.38, "r²SCAN+rVV10": 0.96, "rev-vdW-DF2": 1.03}, {"member": "Si_Te–v_Te", "note": "At the charge 0 the same atoms were 0.1 eV lower as another defect, in HSE06, which isn't counted.", "HSE06": 4.18, "r²SCAN+rVV10": 4.15, "rev-vdW-DF2": 3.82}, {"member": "P_Te–v_Te", "HSE06": 3.23, "r²SCAN+rVV10": 3.12, "rev-vdW-DF2": 2.88}, {"member": "S_Te–v_Te", "HSE06": 1.81, "r²SCAN+rVV10": 1.66, "rev-vdW-DF2": 1.44}, {"member": "As_Te–v_Te", "HSE06": 3.47, "r²SCAN+rVV10": 3.37, "rev-vdW-DF2": 3.17}, {"member": "Se_Te–v_Te", "HSE06": 2.06, "r²SCAN+rVV10": 1.98, "rev-vdW-DF2": 1.81}, {"member": "Br_Te–v_Te", "HSE06": 2.82, "r²SCAN+rVV10": 2.78, "rev-vdW-DF2": 2.75}, {"member": "Mo_Te–v_Te", "note": "At the charge 0 the same atoms were 0.1 eV lower as another defect, in HSE06, which isn't counted.", "HSE06": 6.14, "r²SCAN+rVV10": 6.17, "rev-vdW-DF2": 6.0}], "agreement": {"margin": 0.1, "all methods": {"on_each_member's_sign": {"agree": 13, "disagree": 0}, "on_each_pair's_order": {"agree": 76, "disagree": 1, "too_close_to_tell": 1}}, "r²SCAN+rVV10 against HSE06": {"on_each_member's_sign": {"agree": 13, "disagree": 0}, "on_each_pair's_order": {"agree": 76, "disagree": 0, "too_close_to_tell": 2}, "mean_difference": -0.171, "mean_absolute_difference_as_percent_of_the_mean_size": 5.2, "mean_absolute_difference_in_changes_between_members_as_percent_of_their_mean_size": 11.2}, "rev-vdW-DF2 against HSE06": {"on_each_member's_sign": {"agree": 13, "disagree": 0}, "on_each_pair's_order": {"agree": 76, "disagree": 1, "too_close_to_tell": 1}, "mean_difference": -0.384, "mean_absolute_difference_as_percent_of_the_mean_size": 11.1, "mean_absolute_difference_in_changes_between_members_as_percent_of_their_mean_size": 13.6}}}, {"quantity": "the (+1/0) level, in eV above the middle of each method's own gap", "methods_and_checks": ["Plane-wave DFT, of single defects or pairs in free-standing monolayers, in cells of 72 to 252 sites at Γ, with no spin–orbit coupling. Each charge's lowest shape and spin was searched for, and charged cells are corrected to a lone defect. HSE06, r²SCAN+rVV10 and rev-vdW-DF2 are relaxed on their own lattices. The screened hybrid, whose exact exchange follows the sheet's screening, is a single point on HSE06's structure. X_Y is X on a site of Y, v a vacancy, ad an adatom and i an interstitial. The levels missed their lab check, by about 15% of the gap against 12 that were measured on substrates, and ordered those no better than chance. HSE06's type of doping was right in 24 of 26 cases. No formation energy was checked against a measurement."], "members": [{"member": "v_Te–v_Te", "note": "HSE06's gap is 1.57 eV.", "HSE06": -0.75, "screened hybrid": -0.71, "r²SCAN+rVV10": -0.7, "rev-vdW-DF2": -0.75}, {"member": "H_Te–v_Te", "note": "HSE06's gap is 1.57 eV. At the charge 0, r²SCAN+rVV10 has another shape or spin than HSE06, and rev-vdW-DF2 starts from that.", "HSE06": -0.54, "screened hybrid": -0.46, "r²SCAN+rVV10": -0.55, "rev-vdW-DF2": -0.75}, {"member": "C_Te–v_Te", "note": "HSE06's gap is 1.57 eV.", "HSE06": -0.79, "screened hybrid": -0.75, "r²SCAN+rVV10": -0.74, "rev-vdW-DF2": -0.76}, {"member": "N_Te–v_Te", "note": "HSE06's gap is 1.57 eV. At the charge +1, r²SCAN+rVV10 has another shape or spin than HSE06, and rev-vdW-DF2 starts from that.", "HSE06": -0.83, "screened hybrid": -0.84, "r²SCAN+rVV10": -0.77, "rev-vdW-DF2": -0.71}, {"member": "O_Te–v_Te", "note": "HSE06's gap is 1.57 eV.", "HSE06": -0.87, "screened hybrid": -0.88, "r²SCAN+rVV10": -0.84}, {"member": "F_Te–v_Te", "note": "HSE06's gap is 1.57 eV.", "HSE06": -0.47, "screened hybrid": -0.34, "r²SCAN+rVV10": -0.33, "rev-vdW-DF2": -0.2}, {"member": "Si_Te–v_Te", "note": "HSE06's gap is 1.57 eV. At the charge 0 the same atoms were 0.1 eV lower as another defect, in HSE06, which isn't counted.", "HSE06": -0.9, "screened hybrid": -0.83, "r²SCAN+rVV10": -0.79}, {"member": "P_Te–v_Te", "note": "HSE06's gap is 1.57 eV.", "HSE06": -0.77, "screened hybrid": -0.75, "r²SCAN+rVV10": -0.71, "rev-vdW-DF2": -0.67}, {"member": "S_Te–v_Te", "note": "HSE06's gap is 1.57 eV.", "HSE06": -0.95, "screened hybrid": -0.95, "r²SCAN+rVV10": -0.91}, {"member": "As_Te–v_Te", "note": "HSE06's gap is 1.57 eV. At the charge +1, r²SCAN+rVV10 has another shape or spin than HSE06, and rev-vdW-DF2 starts from that.", "HSE06": -0.78, "screened hybrid": -1.03, "r²SCAN+rVV10": -0.8, "rev-vdW-DF2": -0.75}, {"member": "Se_Te–v_Te", "note": "HSE06's gap is 1.57 eV.", "HSE06": -0.99, "screened hybrid": -0.98, "r²SCAN+rVV10": -0.93}, {"member": "Br_Te–v_Te", "note": "HSE06's gap is 1.57 eV.", "HSE06": -0.43, "screened hybrid": -0.3, "r²SCAN+rVV10": -0.28, "rev-vdW-DF2": -0.14}, {"member": "Mo_Te–v_Te", "note": "HSE06's gap is 1.57 eV. At the charge 0 the same atoms were 0.1 eV lower as another defect, in HSE06, which isn't counted.", "HSE06": -0.58, "screened hybrid": -0.52, "r²SCAN+rVV10": -0.5, "rev-vdW-DF2": -0.42}], "agreement": {"margin": 0.1, "all methods": {"on_each_member's_sign": {"agree": 13, "disagree": 0}, "on_each_pair's_order": {"agree": 43, "disagree": 1, "too_close_to_tell": 34}}, "screened hybrid against HSE06": {"on_each_member's_sign": {"agree": 13, "disagree": 0}, "on_each_pair's_order": {"agree": 49, "disagree": 1, "too_close_to_tell": 28}, "mean_difference": 0.0238, "mean_absolute_difference_as_percent_of_the_mean_size": 8.8, "mean_absolute_difference_in_changes_between_members_as_percent_of_their_mean_size": 44.5}, "r²SCAN+rVV10 against HSE06": {"on_each_member's_sign": {"agree": 13, "disagree": 0}, "on_each_pair's_order": {"agree": 50, "disagree": 0, "too_close_to_tell": 28}, "mean_difference": 0.0615, "mean_absolute_difference_as_percent_of_the_mean_size": 8.9, "mean_absolute_difference_in_changes_between_members_as_percent_of_their_mean_size": 27.2}, "rev-vdW-DF2 against HSE06": {"on_each_member's_sign": {"agree": 9, "disagree": 0}, "on_each_pair's_order": {"agree": 18, "disagree": 0, "too_close_to_tell": 18}, "mean_difference": 0.0878, "mean_absolute_difference_as_percent_of_the_mean_size": 20.4, "mean_absolute_difference_in_changes_between_members_as_percent_of_their_mean_size": 97.8}}}, {"quantity": "the (0/-1) level, in eV above the middle of each method's own gap", "methods_and_checks": ["Plane-wave DFT, of single defects or pairs in free-standing monolayers, in cells of 72 to 252 sites at Γ, with no spin–orbit coupling. Each charge's lowest shape and spin was searched for, and charged cells are corrected to a lone defect. HSE06, r²SCAN+rVV10 and rev-vdW-DF2 are relaxed on their own lattices. The screened hybrid, whose exact exchange follows the sheet's screening, is a single point on HSE06's structure. X_Y is X on a site of Y, v a vacancy, ad an adatom and i an interstitial. The levels missed their lab check, by about 15% of the gap against 12 that were measured on substrates, and ordered those no better than chance. HSE06's type of doping was right in 24 of 26 cases. No formation energy was checked against a measurement."], "members": [{"member": "v_Te–v_Te", "note": "HSE06's gap is 1.57 eV. At the charge -1, r²SCAN+rVV10 has another shape or spin than HSE06, and rev-vdW-DF2 starts from that.", "HSE06": -0.05, "screened hybrid": 0.1, "r²SCAN+rVV10": 0.1, "rev-vdW-DF2": 0.32}, {"member": "H_Te–v_Te", "note": "HSE06's gap is 1.57 eV. At the charge 0, r²SCAN+rVV10 has another shape or spin than HSE06, and rev-vdW-DF2 starts from that. At the charge -1, r²SCAN+rVV10 has another shape or spin than HSE06, and rev-vdW-DF2 starts from that.", "HSE06": 0.05, "screened hybrid": 0.04, "r²SCAN+rVV10": 0.06, "rev-vdW-DF2": 0.02}, {"member": "C_Te–v_Te", "note": "HSE06's gap is 1.57 eV.", "HSE06": 0.13, "screened hybrid": 0.19, "r²SCAN+rVV10": 0.19, "rev-vdW-DF2": 0.23}, {"member": "N_Te–v_Te", "note": "HSE06's gap is 1.57 eV.", "HSE06": -0.09, "screened hybrid": -0.08, "r²SCAN+rVV10": -0.07, "rev-vdW-DF2": -0.08}, {"member": "O_Te–v_Te", "note": "HSE06's gap is 1.57 eV.", "HSE06": 0.14, "screened hybrid": 0.29, "r²SCAN+rVV10": 0.31, "rev-vdW-DF2": 0.43}, {"member": "F_Te–v_Te", "note": "HSE06's gap is 1.57 eV.", "HSE06": 0.21, "screened hybrid": 0.55, "r²SCAN+rVV10": 0.38, "rev-vdW-DF2": 0.63}, {"member": "Si_Te–v_Te", "note": "HSE06's gap is 1.57 eV. At the charge 0 the same atoms were 0.1 eV lower as another defect, in HSE06, which isn't counted.", "HSE06": 0.19, "screened hybrid": 0.28, "r²SCAN+rVV10": 0.28, "rev-vdW-DF2": 0.4}, {"member": "P_Te–v_Te", "note": "HSE06's gap is 1.57 eV.", "HSE06": -0.08, "screened hybrid": -0.05, "r²SCAN+rVV10": -0.04, "rev-vdW-DF2": -0.06}, {"member": "S_Te–v_Te", "note": "HSE06's gap is 1.57 eV.", "HSE06": 0.21, "screened hybrid": 0.34, "r²SCAN+rVV10": 0.36, "rev-vdW-DF2": 0.47}, {"member": "As_Te–v_Te", "note": "HSE06's gap is 1.57 eV.", "HSE06": -0.21, "screened hybrid": -0.17, "r²SCAN+rVV10": -0.14, "rev-vdW-DF2": -0.15}, {"member": "Se_Te–v_Te", "note": "HSE06's gap is 1.57 eV.", "HSE06": 0.22, "screened hybrid": 0.35, "r²SCAN+rVV10": 0.36, "rev-vdW-DF2": 0.49}, {"member": "Br_Te–v_Te", "note": "HSE06's gap is 1.57 eV.", "HSE06": 0.45, "screened hybrid": 0.5, "r²SCAN+rVV10": 0.5, "rev-vdW-DF2": 0.6}, {"member": "Mo_Te–v_Te", "note": "HSE06's gap is 1.57 eV. At the charge 0 the same atoms were 0.1 eV lower as another defect, in HSE06, which isn't counted.", "HSE06": 0.07, "screened hybrid": 0.12, "r²SCAN+rVV10": 0.14, "rev-vdW-DF2": 0.23}], "agreement": {"margin": 0.1, "all methods": {"on_each_member's_sign": {"agree": 8, "disagree": 0, "too_close_to_tell": 5}, "on_each_pair's_order": {"agree": 46, "disagree": 0, "too_close_to_tell": 32}}, "screened hybrid against HSE06": {"on_each_member's_sign": {"agree": 8, "disagree": 0, "too_close_to_tell": 5}, "on_each_pair's_order": {"agree": 49, "disagree": 0, "too_close_to_tell": 29}, "mean_difference": 0.0938, "mean_absolute_difference_as_percent_of_the_mean_size": 59.0, "mean_absolute_difference_in_changes_between_members_as_percent_of_their_mean_size": 48.1}, "r²SCAN+rVV10 against HSE06": {"on_each_member's_sign": {"agree": 8, "disagree": 0, "too_close_to_tell": 5}, "on_each_pair's_order": {"agree": 49, "disagree": 0, "too_close_to_tell": 29}, "mean_difference": 0.0915, "mean_absolute_difference_as_percent_of_the_mean_size": 56.7, "mean_absolute_difference_in_changes_between_members_as_percent_of_their_mean_size": 33.7}, "rev-vdW-DF2 against HSE06": {"on_each_member's_sign": {"agree": 8, "disagree": 0, "too_close_to_tell": 5}, "on_each_pair's_order": {"agree": 46, "disagree": 0, "too_close_to_tell": 32}, "mean_difference": 0.176, "mean_absolute_difference_as_percent_of_the_mean_size": 111.9, "mean_absolute_difference_in_changes_between_members_as_percent_of_their_mean_size": 84.5}}}]}